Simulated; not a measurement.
{"series": "dissociative adsorption, as the face changes (reaction: AlCl₃(g) → AlCl₂* + Cl*; crystal: Ge; cover of the other sites: H)", "what_changes": "the face", "about": "These values are gathered from the members' own records, and the series may have further members that aren't given here. A pair of members is compared in the methods that have both. The methods disagree on it if two put it in opposite orders, each by more than any stated margin, and it's otherwise too close to tell if one is within that margin. Signs are counted likewise. A percentage is null where the mean size is within the margin. Agreement between methods doesn't show that they're right.", "quantities": [{"quantity": "the largest rise on the whole way from the reactants to the products, any desorption included, in eV", "methods_and_checks": ["Plane-wave PAW DFT on slabs in the DFT code, with no zero-point terms. A learned potential proposed the structures, r²SCAN+rVV10 converged them, and any other method is a single point on those. This sort of step missed our check against measurements. Against 3 measured activation energies of hydrides' and HCl's sticking on Si(001) and Ge(001), with zero-point terms added and the lowest of our mechanisms for each, r²SCAN+rVV10 was off by 0.33 eV on average (98% of their mean size), and too low in each. On the same structures the error was 0.26 eV (77%) in HSE06-D3(BJ), 0.21 eV (62%) in rev-vdW-DF2, 0.19 eV (57%) in RPBE. An apparent activation energy of sticking is only a rough measure of the saddle's energy from the gas. RPBE has no dispersion term, so can put a state that dispersion binds, as it does a large adsorbed molecule, far too high. The methods' agreement is therefore also counted without it. A value “on a cluster” is a hybrid's on the slab, corrected to the named method on a cluster that is cut from it, and so isn't independent of that hybrid's."], "members": [{"member": "(001)-2×1, at the two atoms of one dimer (bare Ge and bare Ge)", "note": "No saddle was found.", "r²SCAN+rVV10": 0.46, "HSE06-D3(BJ)": 0.42, "rev-vdW-DF2": 0.43, "RPBE": 0.36, "ωB97M-V on a cluster": 0.42}, {"member": "(110), at two bonded surface atoms (bare Ge and bare Ge)", "r²SCAN+rVV10": 0.25, "HSE06-D3(BJ)": 0.21, "rev-vdW-DF2": 0.24, "RPBE": 0.24, "ωB97M-V on a cluster": 0.22}], "agreement": {"margin": 0.03, "all methods but RPBE and ωB97M-V on a cluster": {"on_each_member's_sign": {"agree": 2, "disagree": 0}, "on_each_pair's_order": {"agree": 1, "disagree": 0}}, "all methods": {"on_each_member's_sign": {"agree": 2, "disagree": 0}, "on_each_pair's_order": {"agree": 1, "disagree": 0}}, "HSE06-D3(BJ) against r²SCAN+rVV10": {"on_each_member's_sign": {"agree": 2, "disagree": 0}, "on_each_pair's_order": {"agree": 1, "disagree": 0}, "mean_difference": -0.04, "mean_absolute_difference_as_percent_of_the_mean_size": 11.3, "mean_absolute_difference_in_changes_between_members_as_percent_of_their_mean_size": 0.0}, "rev-vdW-DF2 against r²SCAN+rVV10": {"on_each_member's_sign": {"agree": 2, "disagree": 0}, "on_each_pair's_order": {"agree": 1, "disagree": 0}, "mean_difference": -0.02, "mean_absolute_difference_as_percent_of_the_mean_size": 5.6, "mean_absolute_difference_in_changes_between_members_as_percent_of_their_mean_size": 9.5}, "RPBE against r²SCAN+rVV10": {"on_each_member's_sign": {"agree": 2, "disagree": 0}, "on_each_pair's_order": {"agree": 1, "disagree": 0}, "mean_difference": -0.055, "mean_absolute_difference_as_percent_of_the_mean_size": 15.5, "mean_absolute_difference_in_changes_between_members_as_percent_of_their_mean_size": 42.9}, "ωB97M-V on a cluster against r²SCAN+rVV10": {"on_each_member's_sign": {"agree": 2, "disagree": 0}, "on_each_pair's_order": {"agree": 1, "disagree": 0}, "mean_difference": -0.035, "mean_absolute_difference_as_percent_of_the_mean_size": 9.9, "mean_absolute_difference_in_changes_between_members_as_percent_of_their_mean_size": 4.8}}}, {"quantity": "the adsorption energy, in eV", "methods_and_checks": ["Plane-wave PAW DFT on slabs in the DFT code, with no zero-point terms. A learned potential proposed the structures, r²SCAN+rVV10 converged them, and any other method is a single point on those. This sort of step missed our check against measurements. Against 3 measured activation energies of hydrides' and HCl's sticking on Si(001) and Ge(001), with zero-point terms added and the lowest of our mechanisms for each, r²SCAN+rVV10 was off by 0.33 eV on average (98% of their mean size), and too low in each. On the same structures the error was 0.26 eV (77%) in HSE06-D3(BJ), 0.21 eV (62%) in rev-vdW-DF2, 0.19 eV (57%) in RPBE. An apparent activation energy of sticking is only a rough measure of the saddle's energy from the gas. RPBE has no dispersion term, so can put a state that dispersion binds, as it does a large adsorbed molecule, far too high. The methods' agreement is therefore also counted without it. A value “on a cluster” is a hybrid's on the slab, corrected to the named method on a cluster that is cut from it, and so isn't independent of that hybrid's."], "members": [{"member": "(001)-2×1, at the two atoms of one dimer (bare Ge and bare Ge)", "r²SCAN+rVV10": -1.84, "HSE06-D3(BJ)": -2.02, "rev-vdW-DF2": -1.52, "RPBE": -0.9, "ωB97M-V on a cluster": -1.92}, {"member": "(110), at two bonded surface atoms (bare Ge and bare Ge)", "r²SCAN+rVV10": -1.59, "HSE06-D3(BJ)": -1.79, "rev-vdW-DF2": -1.26, "RPBE": -0.53, "ωB97M-V on a cluster": -1.72}], "agreement": {"margin": 0.03, "all methods but RPBE and ωB97M-V on a cluster": {"on_each_member's_sign": {"agree": 2, "disagree": 0}, "on_each_pair's_order": {"agree": 1, "disagree": 0}}, "all methods": {"on_each_member's_sign": {"agree": 2, "disagree": 0}, "on_each_pair's_order": {"agree": 1, "disagree": 0}}, "HSE06-D3(BJ) against r²SCAN+rVV10": {"on_each_member's_sign": {"agree": 2, "disagree": 0}, "on_each_pair's_order": {"agree": 1, "disagree": 0}, "mean_difference": -0.19, "mean_absolute_difference_as_percent_of_the_mean_size": 11.1, "mean_absolute_difference_in_changes_between_members_as_percent_of_their_mean_size": 8.0}, "rev-vdW-DF2 against r²SCAN+rVV10": {"on_each_member's_sign": {"agree": 2, "disagree": 0}, "on_each_pair's_order": {"agree": 1, "disagree": 0}, "mean_difference": 0.325, "mean_absolute_difference_as_percent_of_the_mean_size": 19.0, "mean_absolute_difference_in_changes_between_members_as_percent_of_their_mean_size": 4.0}, "RPBE against r²SCAN+rVV10": {"on_each_member's_sign": {"agree": 2, "disagree": 0}, "on_each_pair's_order": {"agree": 1, "disagree": 0}, "mean_difference": 1.0, "mean_absolute_difference_as_percent_of_the_mean_size": 58.3, "mean_absolute_difference_in_changes_between_members_as_percent_of_their_mean_size": 48.0}, "ωB97M-V on a cluster against r²SCAN+rVV10": {"on_each_member's_sign": {"agree": 2, "disagree": 0}, "on_each_pair's_order": {"agree": 1, "disagree": 0}, "mean_difference": -0.105, "mean_absolute_difference_as_percent_of_the_mean_size": 6.1, "mean_absolute_difference_in_changes_between_members_as_percent_of_their_mean_size": 20.0}}}, {"quantity": "the reaction energy, in eV", "methods_and_checks": ["Plane-wave PAW DFT on slabs in the DFT code, with no zero-point terms. A learned potential proposed the structures, r²SCAN+rVV10 converged them, and any other method is a single point on those. This sort of step missed our check against measurements. Against 3 measured activation energies of hydrides' and HCl's sticking on Si(001) and Ge(001), with zero-point terms added and the lowest of our mechanisms for each, r²SCAN+rVV10 was off by 0.33 eV on average (98% of their mean size), and too low in each. On the same structures the error was 0.26 eV (77%) in HSE06-D3(BJ), 0.21 eV (62%) in rev-vdW-DF2, 0.19 eV (57%) in RPBE. An apparent activation energy of sticking is only a rough measure of the saddle's energy from the gas. RPBE has no dispersion term, so can put a state that dispersion binds, as it does a large adsorbed molecule, far too high. The methods' agreement is therefore also counted without it. A value “on a cluster” is a hybrid's on the slab, corrected to the named method on a cluster that is cut from it, and so isn't independent of that hybrid's."], "members": [{"member": "(001)-2×1, at the two atoms of one dimer (bare Ge and bare Ge)", "r²SCAN+rVV10": -1.38, "HSE06-D3(BJ)": -1.6, "rev-vdW-DF2": -1.09, "RPBE": -0.54, "ωB97M-V on a cluster": -1.5}, {"member": "(110), at two bonded surface atoms (bare Ge and bare Ge)", "r²SCAN+rVV10": -1.34, "HSE06-D3(BJ)": -1.59, "rev-vdW-DF2": -1.02, "RPBE": -0.29, "ωB97M-V on a cluster": -1.5}], "agreement": {"margin": 0.03, "all methods but RPBE and ωB97M-V on a cluster": {"on_each_member's_sign": {"agree": 2, "disagree": 0}, "on_each_pair's_order": {"agree": 0, "disagree": 0, "too_close_to_tell": 1}}, "all methods": {"on_each_member's_sign": {"agree": 2, "disagree": 0}, "on_each_pair's_order": {"agree": 0, "disagree": 0, "too_close_to_tell": 1}}, "HSE06-D3(BJ) against r²SCAN+rVV10": {"on_each_member's_sign": {"agree": 2, "disagree": 0}, "on_each_pair's_order": {"agree": 0, "disagree": 0, "too_close_to_tell": 1}, "mean_difference": -0.235, "mean_absolute_difference_as_percent_of_the_mean_size": 17.3, "mean_absolute_difference_in_changes_between_members_as_percent_of_their_mean_size": 75.0}, "rev-vdW-DF2 against r²SCAN+rVV10": {"on_each_member's_sign": {"agree": 2, "disagree": 0}, "on_each_pair's_order": {"agree": 1, "disagree": 0}, "mean_difference": 0.305, "mean_absolute_difference_as_percent_of_the_mean_size": 22.4, "mean_absolute_difference_in_changes_between_members_as_percent_of_their_mean_size": 75.0}, "RPBE against r²SCAN+rVV10": {"on_each_member's_sign": {"agree": 2, "disagree": 0}, "on_each_pair's_order": {"agree": 1, "disagree": 0}, "mean_difference": 0.945, "mean_absolute_difference_as_percent_of_the_mean_size": 69.5, "mean_absolute_difference_in_changes_between_members_as_percent_of_their_mean_size": 525.0}, "ωB97M-V on a cluster against r²SCAN+rVV10": {"on_each_member's_sign": {"agree": 2, "disagree": 0}, "on_each_pair's_order": {"agree": 0, "disagree": 0, "too_close_to_tell": 1}, "mean_difference": -0.14, "mean_absolute_difference_as_percent_of_the_mean_size": 10.3, "mean_absolute_difference_in_changes_between_members_as_percent_of_their_mean_size": 100.0}}}]}